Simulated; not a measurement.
{"formula": "ZnIn2TiO6", "space_group": "R3", "property": "spontaneous polarisation and its reversal", "method": {"name": "r²SCAN, by the Berry phase along a path from a relaxed non-polar structure, at 0 K", "program": "The DFT code, with our own scripts for that structure, the path, the branch and the barrier", "known_error": "In our tests on 22 ferroelectric phases, the polarisation at 0 K was typically 28% from the one measured at finite temperature and usually too high, by half or more in all five with barriers under 5 meV per atom. At worst it was 6.6 times the measured one in SrBi₂Ta₂O₉ and 3.5 times in Sn₂P₂S₆, or 1.9 and 2.3 times other published values, which we took up only after seeing those misses. No measurement tests the barrier or the field."}, "notes": ["The polarisation is the change from the reference, a non-polar structure halfway to the reversed crystal, on the one branch that the Berry phase follows over 7 points of a path from there to the crystal, which are interpolated and not relaxed. It is the charge that this route carries, and one that moves other atoms, or turns whole molecules, can give another size or the opposite sign.", "The reference was relaxed with its symmetry held, and is given with its own axes, origin and order of sites.", "The shifts of the crystal's sites run from the reference to the crystal, and are measured from the mean of the O atoms.", "The ideal field comes from the path's steepest slope of the energy against the polarisation, with the whole crystal turning over at once. Real crystals switch at far lower fields, by moving the walls between domains, if they don't break down first.", "Of five far references that were found, DFT was given only the two that a learned potential, PET-OMat, chose after relaxing each itself. No value here is the potential's.", "References were sought only in the crystal's primitive cell. An antipolar order that needs a larger cell wasn't tried, and could lie far lower, even below the crystal.", "The remaining notes are on the crystal's structure and ground state.", "The gap in r²SCAN is typically 20 to 30% too narrow, by our tests."], "caution": "Some of these results are doubtful; see the notes after them.", "values": {"spontaneous_polarisation_μC_per_cm2": 109, "switching_barrier_upper_bound_meV_per_atom": 101, "polar_well_depth_upper_bound_meV_per_atom": 69.7, "ideal_switching_field_upper_bound_MV_per_cm": 45.7, "its_components_along_the_axes_μC_per_cm2": {"c": 109}, "quanta_between_branches_μC_per_cm2": {"c": 197}, "shifts_along_the_polarisation_Å": {"Zn": 0.51, "In1": 0.34, "In2": 1.32, "Ti": 0.3, "O1": -0.09, "O2": 0.09}, "reference_band_gap_eV": 2.83, "reference_energy_above_the_crystal_meV_per_atom": 69.7, "reference_structure": {"space_group": "R-3", "cell": {"a": 5.381, "c": 13.812}, "sites": [["Zn", "3a", 0, 0, 0], ["In", "6c", 0, 0, 0.2844], ["Ti", "3b", 0, 0, 0.5], ["O", "18f", 0.0282, 0.3918, 0.2532]]}}, "structure": {"cell": {"a": 5.313, "c": 14.198}, "sites": [["Zn", "3a", 0, 0, 0], ["In", "3a", 0, 0, 0.2727], ["In", "3a", 0, 0, 0.7727], ["Ti", "3a", 0, 0, 0.4857], ["O", "9b", 0, 0.3687, 0.2114], ["O", "9b", 0.0511, 0.6822, 0.0506]], "relaxed_in": "r²SCAN", "starting_structure": "a calculated one from the Alexandria database"}, "ground_state": {"method": "r²SCAN", "program": "dft", "energy_above_hull_meV_per_atom": 49, "magnetic_order": "none"}, "notes_on_the_results": {"notes": ["The path has a hump, 52% of the way from the crystal to the reference. It may be far smaller or absent on a better path, and another route could be easier. Without the hump, the barrier would be the reference's own height.", "The path has a gap at every point that was calculated.", "Another reference, in space group R32, lies 180 meV per atom above the crystal. Its unrelaxed path's barrier is 180 meV per atom. By that route the polarisation would be 87.5 μC/cm² along −c, since other atoms end in other places, and so more or less charge is carried across the crystal.", "The search went on to far references, which take a large shear, or a shift of over 1.2 Å for some atom or 0.56 Å as a root mean square. Their paths' values are printed only for comparison, since a real crystal may well not switch by so long a route.", "A far one, in space group P-1, lies 393 meV per atom above the crystal. Its unrelaxed path's barrier is 393 meV per atom, and it carries 87.5 μC/cm².", "The remaining notes are on the crystal's structure and ground state.", "The crystal's relaxation moved far from the starting structure."]}, "run_times": {"this_property": ["r²SCAN relaxation, 2 runs (10 atoms): 21 s (98 k-points, 7 steps) and 21 s (108 k-points, 6 steps) on 4 vCPUs (Intel Xeon).", "r²SCAN relaxation, 4 runs (10 atoms): from 3 s (80 k-points, 2 steps) to 13 s (100 k-points, 9 steps) on 16 vCPUs, summing to 36 s.", "r²SCAN single point, 2 runs (10 atoms, 7×7×7 k-mesh): 16 to 17 s each on 4 vCPUs (Intel Xeon).", "r²SCAN single point, 2 runs (10 atoms, 7×7×7 k-mesh): 10 s each on 16 vCPUs (Intel Xeon).", "r²SCAN single point with band energies, 9 runs (10 atoms): from 10 s (108 k-points, bands at 13 k-points) to 16 s (80 k-points, bands at 22 k-points) on 4 vCPUs (Intel Xeon), summing to 2.1 min.", "r²SCAN single point with band energies, 2 runs (10 atoms, 80 k-points, bands at 259 k-points): 12 to 13 s each on 16 vCPUs (Intel Xeon).", "r²SCAN single point with Berry-phase polarisation, 14 runs (10 atoms): from 12 s (5×5×5 k-mesh) to 29 s (7×7×7 k-mesh) on 4 vCPUs (Intel Xeon), summing to 4.5 min.", "r²SCAN single point with Berry-phase polarisation, 18 runs (10 atoms, 7×7×7 k-mesh): 10 to 27 s each on 16 vCPUs, summing to 5.2 min.", "The learned potential PET-OMat, screening of polarisation-switching paths (10 atoms, 5 paths): 29 s on 4 vCPUs (AMD EPYC).", "Together these used 2.3 vCPU-hours."]}}